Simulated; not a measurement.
{"formula": "SnB5O7F3", "space_group": "Cmc2_1", "property": "relaxed structure and formation energy", "method": {"name": "r²SCAN", "program": "dft", "known_error": "On oxides and halides in our tests, it missed measured formation enthalpies by 0.07 eV per atom and volumes by 1% on average. Its competing phases and elements may have used any of our builds. Put on one zero, their energies agreed within 0.13 meV per atom in nine of ten, but about one magnetic run in fifty ended in another state."}, "notes": ["A learned potential took the relaxation's first steps, and DFT finished it. No distortion of lower symmetry was looked for, except any that an order of spins or orbitals brings, so the crystal may be unstable against one.", "The values with spin–orbit coupling rest on a further run, with no atom moved. All the others leave it out.", "The hull is built from a list of measured and predicted phases of these elements, in the same method. Most of those were relaxed by a learned potential and then loosely by DFT, which in a few left the potential's cell as it was.", "A label such as B1 counts that element's sites, in the structure's order.", "Our list of phases has no other structure of this formula, so none was compared.", "The gap in r²SCAN is typically 20 to 30% too narrow, by our tests.", "With spin–orbit coupling a gap in r²SCAN is usually too narrow, so it needn't be nearer the real one than the gap without."], "structure": {"cell": {"a": 9.973, "b": 8.668, "c": 8.098}, "sites": [["Sn", "4a", 0, 0.2233, 0], ["B", "4a", 0, 0.1804, 0.3765], ["B", "8b", 0.136, 0.359, 0.5698], ["B", "8b", 0.2347, 0.2423, 0.312], ["O", "4a", 0, 0.3157, 0.4905], ["O", "8b", 0.1146, 0.1769, 0.2684], ["O", "8b", 0.1515, 0.2759, 0.7227], ["O", "8b", 0.2436, 0.3249, 0.4549], ["F", "4a", 0, 0.0459, 0.4816], ["F", "8b", 0.134, 0.4811, 0.099]], "relaxed_in": "r²SCAN", "before_relaxation": {"source": "a guess, made by putting other elements into another crystal's structure, and relaxing or resizing it with learned potentials", "space_group": "Cmc2_1", "cell": {"a": 10.038, "b": 8.78, "c": 8.143}, "sites": [["Sn", "4a", 0, 0.2343, 0], ["B", "4a", 0, 0.1769, 0.3767], ["B", "8b", 0.135, 0.3526, 0.5754], ["B", "8b", 0.2336, 0.2391, 0.3187], ["O", "4a", 0, 0.3047, 0.4995], ["O", "8b", 0.1139, 0.1809, 0.269], ["O", "8b", 0.1512, 0.2787, 0.7328], ["O", "8b", 0.2427, 0.3141, 0.4646], ["F", "4a", 0, 0.0377, 0.4696], ["F", "8b", 0.1317, 0.4884, 0.0959]]}}, "values": {"formation_energy_eV_per_atom": -2.576, "energy_above_hull_meV_per_atom": 0, "cohesive_energy_eV_per_atom": 6.12, "band_gap_eV": 5.4, "gap_is_direct": false, "least_direct_gap_eV": 5.57, "density_g_per_cm3": 3.24, "volume_Å3_per_atom": 10.94, "magnetic_order": "none", "formation_energy_with_spin_orbit_eV_per_atom": -2.573, "band_gap_with_spin_orbit_eV": 5.27, "least_direct_gap_with_spin_orbit_eV": 5.39, "dimensions_of_bonding": 3, "is_polar": true, "nearest_neighbours_Å": {"B–O": 1.36, "B–F": 1.41, "Sn–F": 2.34}, "neighbours": {"Sn": "3 F (1 at 2.34 and 2 at 2.73 Å) and 6 O (2 at 2.49, 2 at 2.62 and 2 at 2.74 Å)", "B1 and B2": "3 O at 1.44 to 1.55 Å and 1 F at 1.41 to 1.44 Å", "B3": "3 O (2 at 1.36 and 1 at 1.37 Å)", "O1": "3 B (1 at 1.49 and 2 at 1.55 Å)", "O2, O3 and O4": "2 B at 1.36 to 1.45 Å (122 to 127° apart) and 1 Sn at 2.49 to 2.74 Å", "F1": "1 B at 1.44 Å and 1 Sn at 2.34 Å (B–F–Sn 147°)", "F2": "1 B at 1.41 Å and 1 Sn at 2.73 Å (B–F–Sn 140°)"}, "shortest_distances_of_other_pairs_Å": {"Sn–B": 3.07}, "lowest_mixture_of_other_formulas": [{"formula": "B2O3", "space_group": "P3_121", "share_of_atoms": 0.625, "formation_energy_eV_per_atom": -2.544, "structure_is_from": "the Materials Project"}, {"formula": "Sn2(BF4)F3", "space_group": "Pnma", "share_of_atoms": 0.208, "formation_energy_eV_per_atom": -2.706, "structure_is_from": "the Materials Project"}, {"formula": "SnB2O3F2", "space_group": "P31m", "share_of_atoms": 0.167, "formation_energy_eV_per_atom": -2.518, "structure_is_from": "OQMD"}], "energy_above_that_mixture_meV_per_atom": -3}, "notes_on_the_results": {"notes": ["Through its 6 O and 3 F, Sn shares edges with 3 B, and corners with 9 B. Through its 3 O and 1 F, B1 shares an edge with 1 Sn, and corners with 1 Sn and 4 B (B–O–B 117 to 122°). Through its 3 O and 1 F, B2 shares corners with 3 Sn and 4 B (B–O–B 117 to 127°). Through its 3 O, B3 shares an edge with 1 Sn, and corners with 1 Sn and 3 B (B–O–B 122 to 127°).", "The formation energy is relative to grey Sn, α-rhombohedral B, O₂ molecules and F₂ molecules.", "The relaxed crystal is itself among the listed phases, one built by analogy with a form of PbB₅O₇F₃.", "No moments survive from a start with parallel spins.", "The band gap is indirect, from a point near k = (0.6, 0, 0) to a point near k = (0, 0.43, 0.38). The least direct gap lies at a point near k = (0.56, 0.23, 0). Here k is in the reciprocal axes of the conventional cell."]}, "run_times": {"relaxation_and_ground_state": ["The learned potential PET-MAD, first guess at the structure, which DFT may not use (32 atoms): 19 s on 4 vCPUs (AMD EPYC).", "r²SCAN single point, 2 runs (32 atoms): 13 s (16 k-points) and 39 s (32 k-points, spin-polarised) on 4 vCPUs (AMD EPYC).", "r²SCAN single point (32 atoms, 128 k-points): 14 s on 16 vCPUs (AMD EPYC).", "r²SCAN relaxation (32 atoms, 32 k-points, 9 steps): 17 s on 16 vCPUs (AMD EPYC).", "r²SCAN single point with band energies, 2 runs (32 atoms, 32 k-points): 15 s (bands at 42 k-points) and 19 s (bands at 59 k-points) on 16 vCPUs (AMD EPYC).", "r²SCAN+SOC single point with band energies, 2 runs (32 atoms, 16 k-points): 30 s (bands at 15 k-points) and 35 s (with a search for the band edges over many further k-points) on 16 vCPUs (AMD EPYC).", "Together these used 39 vCPU-minutes."]}}